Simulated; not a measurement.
{"reaction": "InH2(NHtBu) → InH2(NH2) + Me2C=CH2", "what": "Loss of an alkene from NHtBu in (tert-butylamido)dihydridoindium, in the gas", "ligands": {"NHtBu": "tert-butylamido", "NH2": "amido"}, "about": "Each species is calculated as one uncharged molecule in vacuum, in its lowest form found, whatever its form in a real solid, liquid or vapour. Molecules are chosen to fill series, and some have never been made.", "series": ["Loss of an alkene from NHtBu in MH2(NHtBu), in the gas", "Loss of an alkene from X in InH2X, in the gas", "Loss of an alkene from NHtBu in In(NHtBu)Z2, in the gas"], "method": {"program": "The DFT code, in Gaussian basis sets, with all electrons and scalar relativity (X2C).", "structures": "Shapes, conformers and spins were searched with the learned potential OrbMol-v2. The lowest few of each spin were then relaxed in PBE0-D3(BJ), which also gave the harmonic vibrations. That used x2c-TZVPPall on C and H, and the energies' basis on other atoms.", "energies": "Single points on those structures, each with a search for lower electronic states, in x2c-TZVPPall (quadruple zeta from K on) with added diffuse functions, and with no counterpoise correction. Open shells are unrestricted, and so is a singlet where that lowers it. Each species has the spin that is lowest in ωB97M-V, which is the main method. ωB97M(2) is a double hybrid.", "CCSD(T)": "On restricted Hartree–Fock orbitals, in x2c-TZVPPall, plus MP2's change on going to x2c-QZVPPall with added diffuse functions. Hf to Hg instead have cc-pwCVTZ-PP and cc-pwCVQZ-PP, with core potentials. The valence is correlated, with any shells just under it, and the rest is frozen. It isn't extrapolated to a complete basis.", "thermal_terms": "An ideal gas at 1 bar, of rigid rotors with PBE0-D3(BJ)'s unscaled harmonic vibrations. The entropy of modes under about 100 cm⁻¹ is damped by Grimme's formula. Only one conformer counts, so entropies and free energies of floppy molecules are rough. All the methods share these terms, and the spin–orbit shift.", "charges_and_bond_orders": "Intrinsic charges and spin populations come from the DFT code's own form of intrinsic atomic orbitals, and bond orders are Wiberg–Mayer indices in similar orbitals.", "spin_orbit_coupling": "Its shift is that of self-consistent two-component PBE0, in a triple-zeta basis with spin–orbit core potentials on heavy atoms. A light degenerate radical has its first-order lowering instead, and a free F, Cl or Br atom has its hydride's shift plus that lowering (an atom's from the DFT code's built-in PBE atom)."}, "check_against_measurements": "This kind of step is unchecked, as the check had no such case. On 16 measured enthalpies of reductive elimination (of H2, CH4, SiH4 or a halogen, mostly from groups 13 and 14), ωB97M-V is off by a mean of 11 kJ/mol (3.7%), and passes the marks that were set beforehand.", "check_of_the_search": "Of 139 random reactions that were searched again, with 2.5 times the effort and other random starts, 0 of 263 species and 2 of 32 saddles came out over 4 kJ/mol lower. The largest fall in a barrier was 41 kJ/mol (13%). The reaction enthalpies moved by a mean of 0.1 kJ/mol (0.04%). That leaves out 1 whose repeat hadn't ended.", "products_less_reactants": {"enthalpy_at_298_K_kJ_per_mol": {"ωB97M-V": 60.4, "PBE0-D3(BJ)": 67.1, "r²SCAN-D4": 61.6, "ωB97M(2)": 65.4, "CCSD(T)": 63.7}, "agreement": "The 5 values agree on its sign. They span 7 kJ/mol, or 11% of ωB97M-V's.", "its_parts_kJ_per_mol": {"ωB97M-V electronic energy": 70.6, "spin–orbit shift": 0.0, "PBE0-D3(BJ) zero-point energy": -14.1, "heating to 298 K": 3.9}, "PBE0-D3(BJ)_entropy_at_298_K_J_per_mol_K": 178, "ωB97M-V_Gibbs_energy_at_1_bar_kJ_per_mol": {"298 K": 7, "500 K": -30, "700 K": -66}, "D3(BJ)_dispersion's_part_of_PBE0's_value_kJ_per_mol": 14.0}, "barrier": {"path": "One step, in the reactant's spin, in which a hydrogen moves from the alkyl group's second carbon to the ligand's donor atom, whose bond to that group breaks. No other mechanism was searched, and one may be faster.", "search": "It's the lowest found in 24 tries with the learned potential OrbMol-v2, refined in PBE0-D3(BJ). Only the potential's own saddle, which lies close by, was followed downhill to both sides.", "check_against_measurements": "This kind of step is unchecked, as the check had no such case. A check on 9 measured activation energies (of β-hydride elimination from alkyls of B, Al and Ga, and of the decay of SiH4, Si2H6 and GeH4) missed its marks, as only 5 gave a saddle in PBE0. With ωB97M-V added for such saddles, 9 of the same cases give one, and ωB97M-V is off by a mean of 10 kJ/mol (6.3%), and most on Si2H6, whose saddle lies under its products. Its changes between like molecules are 83% off, and too few are clear for a verdict.", "from_the_separate_reactants_to_the_saddle_without_tunnelling": {"enthalpy_at_298_K_kJ_per_mol": {"ωB97M-V": 286.1, "PBE0-D3(BJ)": 267.6, "r²SCAN-D4": 259.9, "ωB97M(2)": 289.5, "CCSD(T)": 284.2}, "agreement": "The 5 values agree on its sign. They span 30 kJ/mol, or 10% of ωB97M-V's.", "its_parts_kJ_per_mol": {"ωB97M-V electronic energy": 304.1, "spin–orbit shift": -0.1, "PBE0-D3(BJ) zero-point energy": -18.4, "heating to 298 K": 0.4}, "PBE0-D3(BJ)_entropy_at_298_K_J_per_mol_K": 10, "ωB97M-V_Gibbs_energy_at_1_bar_kJ_per_mol": {"298 K": 283, "500 K": 282, "700 K": 280}, "D3(BJ)_dispersion's_part_of_PBE0's_value_kJ_per_mol": -1.9}, "saddle_in_PBE0-D3(BJ)": {"imaginary_wavenumber_cm⁻¹": 1277, "breaking": [{"bond": "C–H", "length_Å": 1.653, "order": 0.31}, {"bond": "N–C", "length_Å": 1.572, "order": 0.85}], "forming": [{"bond": "N–H", "length_Å": 1.163, "order": 0.56}], "moving_hydrogen's_intrinsic_charge_e": 0.28, "centre's_intrinsic_charge_e": 0.68, "atoms_Å": "In 0.000 0.000 0.000; H -0.867 -1.183 0.888; H -0.408 0.762 -1.488; C 2.765 -0.628 -1.497; C 3.186 0.300 -0.373; C 3.435 1.711 -0.872; C 4.220 -0.320 0.507; N 2.011 0.305 0.670; H 1.898 -0.249 -2.051; H 3.580 -0.741 -2.212; H 2.543 -1.624 -1.102; H 4.245 1.701 -1.603; H 2.555 2.149 -1.351; H 3.744 2.361 -0.050; H 2.740 -0.398 1.241; H 4.697 -1.219 0.122; H 4.929 0.376 0.952; H 2.099 1.166 1.208"}}, "rates": {"method": "Transition-state theory for this one path, with no tunnelling or recrossing. It's capped where the step or its reverse would outrun the collisions of hard spheres 5 Å across. It's the forward rate alone, in the high-pressure limit, so a small molecule at a reactor's pressure can be far slower, and a surface far faster. The rates aren't checked against measurements, and an error of 10 kJ/mol changes one 8-fold at 300 °C. The methods share their entropies, whose error can be tenfold too, and isn't in the spread.", "200 °C": {"log10_of_the_rate_per_s": {"ωB97M-V": -18.1, "PBE0-D3(BJ)": -16.1, "r²SCAN-D4": -15.2, "ωB97M(2)": -18.5, "CCSD(T)": -17.9}, "spread_across_methods_in_powers_of_ten": 3.3, "in_ωB97M-V": {"set_by": "the saddle", "ΔH_kJ_per_mol": 286, "log10_of_the_prefactor_of_exp(−ΔH/RT)_per_s": 13.5}}, "300 °C": {"log10_of_the_rate_per_s": {"ωB97M-V": -12.6, "PBE0-D3(BJ)": -10.9, "r²SCAN-D4": -10.2, "ωB97M(2)": -12.9, "CCSD(T)": -12.4}, "spread_across_methods_in_powers_of_ten": 2.7, "in_ωB97M-V": {"set_by": "the saddle", "ΔH_kJ_per_mol": 286, "log10_of_the_prefactor_of_exp(−ΔH/RT)_per_s": 13.5}}, "400 °C": {"log10_of_the_rate_per_s": {"ωB97M-V": -8.6, "PBE0-D3(BJ)": -7.2, "r²SCAN-D4": -6.6, "ωB97M(2)": -8.9, "CCSD(T)": -8.5}, "spread_across_methods_in_powers_of_ten": 2.3, "in_ωB97M-V": {"set_by": "the saddle", "ΔH_kJ_per_mol": 286, "log10_of_the_prefactor_of_exp(−ΔH/RT)_per_s": 13.6}}}, "species": [{"species": "InH2(NHtBu)", "name": "(tert-butylamido)dihydridoindium", "formula": "C4H12InN", "spin": "singlet", "starts_relaxed": {"by the learned potential": 32, "by DFT, until clearly higher": 3}, "in_PBE0-D3(BJ)": {"bonds_to_the_centre": [{"ligand": "H", "count": 2, "distances_Å": {"In–H": 1.71}, "bond_order": 0.93, "relaxed_force_constant_N_per_m": 198, "ligand's_intrinsic_charge_e": -0.17}, {"ligand": "NHtBu", "count": 1, "distances_Å": {"In–N": 2.016}, "bond_order": 1.04, "relaxed_force_constant_N_per_m": 294, "ligand's_intrinsic_charge_e": -0.31}], "angles_degrees": {"H–In–H": [129], "H–In–N": [111, 120]}, "centre's_charge_e": {"intrinsic": 0.66, "Bader": 1.23}, "dipole_moment_D": 0.54, "highest_filled_level_eV": -6.38, "orbital_gap_eV": 5.25, "zero_point_energy_kJ_per_mol": 392.8, "entropy_at_298_K_J_per_mol_K": 394, "strongest_harmonic_infrared_bands_[cm⁻¹,km/mol]": [[481, 157], [568, 174], [1263, 131], [1833, 196], [1853, 132]], "atoms_Å": "In 0.000 0.000 0.000; H -0.231 -1.161 -1.234; H -1.151 0.689 1.072; C 3.012 -0.531 -1.380; C 3.144 0.501 -0.272; C 3.685 1.807 -0.858; C 4.121 -0.018 0.786; N 1.845 0.738 0.337; H 2.325 -0.185 -2.157; H 3.980 -0.718 -1.845; H 2.635 -1.479 -0.990; H 4.672 1.665 -1.303; H 3.007 2.185 -1.625; H 3.773 2.568 -0.079; H 4.219 0.703 1.602; H 3.758 -0.957 1.207; H 5.115 -0.185 0.364; H 1.913 1.420 1.079"}}, {"species": "InH2(NH2)", "name": "amidodihydridoindium", "formula": "H4InN", "spin": "singlet", "starts_relaxed": {"by the learned potential": 24, "by DFT, until clearly higher": 3}, "in_PBE0-D3(BJ)": {"bonds_to_the_centre": [{"ligand": "H", "count": 2, "distances_Å": {"In–H": 1.713}, "bond_order": 0.93, "relaxed_force_constant_N_per_m": 196, "ligand's_intrinsic_charge_e": -0.18}, {"ligand": "NH2", "count": 1, "distances_Å": {"In–N": 2.009}, "bond_order": 1.03, "relaxed_force_constant_N_per_m": 306, "ligand's_intrinsic_charge_e": -0.37}], "angles_degrees": {"H–In–H": [130], "H–In–N": [115]}, "centre's_charge_e": {"intrinsic": 0.73, "Bader": 1.26}, "dipole_moment_D": 0.3, "highest_filled_level_eV": -6.99, "orbital_gap_eV": 5.84, "zero_point_energy_kJ_per_mol": 95.4, "entropy_at_298_K_J_per_mol_K": 282, "strongest_harmonic_infrared_bands_[cm⁻¹,km/mol]": [[143, 184], [356, 37], [542, 253], [693, 77], [1847, 327]], "atoms_Å": "In 0.000 0.000 0.000; H 0.043 -1.490 -0.843; H 1.155 1.263 0.074; N -1.668 0.315 1.074; H -1.846 1.141 1.620; H -2.439 -0.329 1.130"}}, {"species": "Me2C=CH2", "name": "isobutene", "formula": "C4H8", "smiles": "C=C(C)C", "spin": "singlet"}], "run_times": ["search over shapes, conformers and spins, with the learned potential OrbMol-v2, 3 runs (6 to 18 atoms): 18 to 115 s each on 4 vCPUs (AMD EPYC, Intel Xeon).", "PBE0-D3(BJ) relaxations and vibrations, in the DFT code (18 atoms): 296 s on 8 vCPUs (AMD EPYC).", "single points in four functionals, with PBE0's charges and bond orders, in the DFT code, 2 runs (18 atoms): 123 to 228 s each on 8 vCPUs (AMD EPYC).", "PBE0-D3(BJ) relaxations and vibrations, in the DFT code, 2 runs (6 to 12 atoms): 16 to 124 s each on 4 vCPUs (AMD EPYC).", "single points in four functionals, with PBE0's charges and bond orders, in the DFT code, 2 runs (6 to 12 atoms): 40 to 53 s each on 4 vCPUs (AMD EPYC).", "PBE0 single points without and with spin–orbit coupling, in the DFT code, 4 runs (6 to 18 atoms): 4 to 29 s each on 4 vCPUs (AMD EPYC).", "CCSD(T) in a triple-zeta basis, and MP2 in a quadruple-zeta one, in the DFT code, 2 runs (18 atoms): 177 to 228 s each on 16 vCPUs (AMD EPYC).", "CCSD(T) in a triple-zeta basis, and MP2 in a quadruple-zeta one, in the DFT code, 2 runs (6 to 12 atoms): 16 s each on 8 vCPUs (AMD EPYC).", "search for the saddle point, with the learned potential OrbMol-v2 (18 atoms): 278 s on 4 vCPUs (AMD EPYC).", "PBE0-D3(BJ) saddle search and vibrations, in the DFT code (18 atoms): 139 s on 8 vCPUs (AMD EPYC)."]}